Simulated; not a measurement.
{"formula": "Y2CoRhGa4", "space_group": "Amm2", "property": "magnetic moments under pressure", "method": {"name": "r²SCAN, from cells of slightly less and more volume with the shape and atoms relaxed, at 0 K", "program": "dft", "known_error": "In our tests of r²SCAN on three strongly magnetic metals, the net moment's fall with pressure was within 12% of the measured one in two of them, but three times too small in YFe₂, and in 29 crystals whose d ln m/d ln V was 1 or more, another meta-GGA found no magnetic order in half, and typically differed by a factor of two in the rest."}, "notes": ["The remaining notes are on the crystal's structure and ground state.", "r²SCAN puts the magnetic metals Cr, Fe and Co too low in energy beside many of their compounds, so one that has been made can seem unstable, most of all where that element is among its competing phases.", "A non-collinear magnetic order, of which none was calculated, may be lower.", "r²SCAN can give a metal moments that are too large, or that the real one lacks, and can choose the wrong order."], "values": {"log_moment_slope_with_log_volume": 2.33, "hydrostatic_bulk_modulus_GPa": 92.6}, "structure": {"cell": {"a": 6.669, "b": 4.205, "c": 10.098}, "sites": [["Y", "2a", 0, 0, 0], ["Y", "2b", 0.5, 0, 0.1524], ["Co", "2a", 0, 0, 0.2873], ["Rh", "2b", 0.5, 0, 0.8711], ["Ga", "4c", 0.1887, 0, 0.7173], ["Ga", "4c", 0.2993, 0, 0.4333]], "relaxed_in": "r²SCAN", "starting_structure": "a calculated one from the Open Quantum Materials Database"}, "ground_state": {"method": "r²SCAN", "program": "dft", "energy_above_hull_meV_per_atom": 54, "magnetic_order": "antiferromagnetic"}, "notes_on_the_results": {"notes": ["With 2% less and more volume (steps of 0.02 in ln V), and the shape and atoms relaxed, in the same magnetic order, the pressure changes by +1.95 and −1.76 GPa, which is a bulk modulus of 92.6 GPa. Each 1% of volume changes a by 0.37%, b by 0.07% and c by 0.56%.", "The integral of the spin density's size, which is 0.22 μB per atom, changes by −4.95% when squeezed and by +4.37% when stretched, so d ln m/d ln V is 2.33."]}, "run_times": {"this_property": ["r²SCAN relaxation in a fixed cell, 9 runs (16 atoms, 320 k-points, spin-polarised): from 2.2 min (2 steps) to 5.5 min (5 steps) on 16 vCPUs (AMD EPYC), summing to 32 min."]}}